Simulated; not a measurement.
{"formula": "Ba9Pt2Au4", "space_group": "P-3c1", "property": "Mössbauer parameters", "of": {"nucleus": "197Au"}, "method": {"name": "r²SCAN", "program": "dft", "known_error": "Those of linear gold(I) were 11 to 38% too small, and those of square-planar gold(III) up to 1.9 mm/s off, most of all where the measured one is near zero."}, "notes": ["Spin–orbit coupling is left out, which can move the gradients at and beside Pt and Au. In our tests it moved some heavy elements' by next to nothing, and Bi's in Bi₂Se₃ by over half.", "The line was fitted to shifts from −1.47 to +2.45 mm/s, so one outside that range may be further off."], "caution": "Some of these results are doubtful; see the notes after them.", "values": {"sites": {"Au1": {"isomer_shift_mm_per_s": null, "quadrupole_splitting_mm_per_s": -0.37, "Vzz_1e21_V_per_m2": -3.48, "asymmetry": 0, "Vzz_axis": "along c"}, "Au2": {"isomer_shift_mm_per_s": null, "quadrupole_splitting_mm_per_s": 0.02}}}, "structure": {"cell": {"a": 8.054, "c": 22.638}, "sites": [["Ba", "6f", 0.3034, 0, 0.25], ["Ba", "12g", 0.0095, 0.3324, 0.5855], ["Pt", "4c", 0, 0, 0.1601], ["Au", "4d", "1/3", "2/3", 0.1724], ["Au", "4d", "1/3", "2/3", 0.496]], "relaxed_in": "r²SCAN", "starting_structure": "a calculated one from the Alexandria database"}, "ground_state": {"method": "r²SCAN", "program": "dft", "energy_above_hull_meV_per_atom": 25, "magnetic_order": "none"}, "notes_on_the_results": {"notes": ["The parameters are for atoms at rest. Velocities are for the γ ray of 77.3 keV. The splitting has the sign of eQVzz, for the ground level's tabulated quadrupole moment Q of +547 mb (Stone, IAEA, INDC(NDS)-0833, 2021). A site's number counts its element's sites in the structure's order.", "At Au1 the isomer shift comes out as +8.64 mm/s.", "At Au2 the isomer shift comes out as +8.47 mm/s.", "At Au2, a coarser mesh of k-points changes the quadrupole splitting by 0.01 mm/s.", "So its gradient, in 10²¹ V/m², isn't given as a value: Vzz = +0.191 along c and η = 0.", "By Löwdin's projections in the DFT code, Au1's d orbitals hold 9.72 electrons, and dxy + dx²−y² − (dxz + dyz)/2 − dz² is 0.00, with z along the axis of Vzz; Au2's d orbitals hold 9.72 electrons, and dxy + dx²−y² − (dxz + dyz)/2 − dz² is 0.00, with z along the axis of Vzz. These counts move charge from anions to cations, so they compare only between sites with like neighbours, and to about 0.03 electron. A positive imbalance makes Vzz more positive, but uneven p orbitals, which aren't counted, often outweigh it.", "The isomer shift is against a source in Pt, from the density at the nucleus by a straight line that is fitted to the measured shifts of 12 sites. It misses those by nearly a fifth of their range, so the shift isn't given as a value."]}, "run_times": {"this_property": ["r²SCAN single point with electric field gradients (30 atoms, 144 k-points): 38 s on 16 vCPUs (Intel Xeon).", "r²SCAN single point with electric field gradients on a coarser k-mesh as a check (30 atoms, 50 k-points): 1.8 min on 4 vCPUs (Intel Xeon).", "r²SCAN single point (30 atoms, 72 k-points): 72 s on 16 vCPUs (Intel Xeon).", "Together these used 37 vCPU-minutes."]}}